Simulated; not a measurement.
{"formula": "Ba4YBi3O12", "space_group": "Im-3m", "property": "orbital make-up of the electronic states", "method": {"name": "r²SCAN, with Löwdin's projections of the states", "program": "our DFT code", "known_error": "In our tests on 61 crystals, our DFT code and VASP agreed within 0.05 eV on a centre and 1 point on a share nine times in ten, but another choice of orbitals often changes a share by 10 to 60% of itself, and typically moves a centre by 0.1 eV, or by 0.3 for an early metal's d and 0.7 for a metal's p."}, "notes": ["Our DFT code projects the states on free atoms' orbitals, made orthogonal by Löwdin's method, and our own script averages over energy, so counts and shares are approximate.", "A shell's centre is the mean energy of the middle 80% of its filled states, over all its element's atoms, and its marks are the means around their 10% and 90% points. Its count includes its share of the bonds, so a formally empty shell has one too.", "What a shell has below the lowest energy that is counted, as in the 2s bands of N, O and F, is left out, so its count can be short.", "Energies are from the Fermi level, and states are counted down to −12 eV, or −17 for Ba 5p and Bi 6s. A shell may have gaps between its marks, so its centre is a mean and needn't be a level. Weight in a distant band can pull a mark far out, and the centre too.", "Densities of states are of both spins, and are converged to about 5%, except beside narrow peaks and in dips. Those at the Fermi level are averaged over about 0.1 eV, so beside a steep edge they take in its tail.", "The rest of the states lies in shells that aren't named, such as most elements' outer s, or in no orbital, as between the atoms. Most metals' empty p shells aren't projected on, so their neighbours' counts and shares take in part of that weight.", "The empty d shell of Ba is projected on for the shares, and not for the counts.", "The d shells of Ba and Y are wide enough to take in part of the neighbours' states, so their weight in the filled states and at the Fermi level can be too high.", "These states are calculated without spin–orbit coupling, which would split Ba 5p and Bi 6p."], "caution": "The crystal's structure or ground state is in some doubt; see the notes after the results.", "values": {"filled_shells": {"Ba 5p": {"electrons_per_atom": 5.9, "centre_eV": -12.69, "lower_mark_eV": -12.8, "upper_mark_eV": -12.6}, "Y 4d": {"electrons_per_atom": 1.3, "centre_eV": -3.7, "lower_mark_eV": -5.3, "upper_mark_eV": -2.5}, "Bi 6s": {"electrons_per_atom": 1.2, "centre_eV": -9.34, "lower_mark_eV": -11.3, "upper_mark_eV": -1.4}, "Bi 6p": {"electrons_per_atom": 1.2, "centre_eV": -5.28, "lower_mark_eV": -6.9, "upper_mark_eV": -3.5}, "O 2p": {"electrons_per_atom": 5.1, "centre_eV": -3.22, "lower_mark_eV": -5.6, "upper_mark_eV": -2.2}}, "states_at_the_fermi_level_per_eV_per_atom": 0.19, "mean_states_per_eV_per_atom_in_ranges_from_the_fermi_level": {"−1.5 to 0 eV": 0.067, "−0.3 to 0 eV": 0.19, "0 to 0.3 eV": 0.16, "0 to 1.5 eV": 0.083}, "shares_at_the_fermi_level_percent": {"O 2p": 59, "Bi 6s": 26, "Bi 6p": 4, "Y 4d": 4, "the rest": 7}, "states_at_the_fermi_level_per_eV_per_atom_of_its_element": {"Ba 5d": 0.002, "Y 4d": 0.15, "Bi 6s": 0.33, "Bi 6p": 0.052, "O 2p": 0.19}}, "structure": {"cell": {"a": 8.682}, "sites": [["Ba", "8c", 0.25, 0.25, 0.25], ["Y", "2a", 0, 0, 0], ["Bi", "6b", 0, 0.5, 0.5], ["O", "12d", 0.25, 0, 0.5], ["O", "12e", 0.2545, 0, 0]], "relaxed_in": "r²SCAN", "starting_structure": "a calculated one from the Alexandria database"}, "ground_state": {"method": "r²SCAN", "program": "our DFT code", "energy_above_hull_meV_per_atom": 48, "magnetic_order": "none"}, "notes_on_the_results": {"notes": ["Within 1.5 eV of the Fermi level the density of states, per eV and atom and averaged over about 0.1 eV, is highest (0.20) at −0.15 eV. It stays above half of that from −0.38 to +0.38 eV. Unaveraged, it is under 0.002, as in a gap or a very light band, from about −1.79 to −1.44 eV.", "The remaining notes are on the crystal's structure and ground state.", "The ground state's Fermi level lies about 1.5 eV above a gap of about 0.3 eV, with 2 electrons between them for every 20 atoms.", "By the formula's charges, its Bi has a partly filled s shell, so in the real crystal those ions may split into two valences and open a gap. In our tests BaBiO₃, SrBiO₃ and BiO₂ were metals with one Bi site, but had gaps in lower forms with two."]}, "run_times": {"this_property": ["Our DFT code, r²SCAN single point with density of states, 2 runs (20 atoms, 6×6×6 k-mesh, 11×11×11 k-mesh for the density of states): 12 to 23 s each on 16 vCPUs (AMD EPYC).", "Of these, the runs added for the analysis of the shells (methods run: r²SCAN) used 6.1 vCPU-minutes.", "Of these, the runs added for the analysis of the Fermi level (methods run: r²SCAN) used 3.2 vCPU-minutes.", "A calculation may also rest on runs that weren't added for it."]}}